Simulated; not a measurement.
{"formula": "BiInO3", "space_group": "Pnma", "property": "orbital make-up of the electronic states", "method": {"name": "r²SCAN, with Löwdin's projections of the states", "program": "our DFT code", "known_error": "In our tests on 61 crystals, our DFT code and VASP agreed within 0.05 eV on a centre and 1 point on a share nine times in ten, but another choice of orbitals often changes a share by 10 to 60% of itself, and typically moves a centre by 0.1 eV, or by 0.3 for an early metal's d and 0.7 for a metal's p."}, "notes": ["Our DFT code projects the states on free atoms' orbitals, made orthogonal by Löwdin's method, and our own script averages over energy, so counts and shares are approximate.", "A shell's centre is the mean energy of the middle 80% of its filled states, over all its element's atoms, and its marks are the means around their 10% and 90% points. Its count includes its share of the bonds, so a formally empty shell has one too.", "What a shell has below the lowest energy that is counted, as in the 2s bands of N, O and F, is left out, so its count can be short.", "Energies are from the valence-band top, and states are counted down to −12 eV, or −17 for Bi 6s and In 5s. A shell may have gaps between its marks, so its centre is a mean and needn't be a level. Weight in a distant band can pull a mark far out, and the centre too.", "The shares of the highest filled and the lowest empty state are means over any states that are degenerate with them. Those within 0.3 eV can differ, since a flatter band nearby can outweigh that state.", "The rest of the states lies in shells that aren't named, such as most elements' outer s, or in no orbital, as between the atoms.", "These states are calculated without spin–orbit coupling, which would split Bi 6p and In 5p.", "The remaining notes are on the crystal's structure and ground state.", "A real form can lie above another if it is made at high pressure or temperature. DFT can also misrank two forms, as r²SCAN puts rutile above anatase, and hcp Co above bcc.", "With spin–orbit coupling a gap in r²SCAN is usually too narrow, so it needn't be nearer the real one than the gap without."], "values": {"filled_shells": {"Bi 6s": {"electrons_per_atom": 1.7, "centre_eV": -8.15, "lower_mark_eV": -9.7, "upper_mark_eV": -0.4}, "Bi 6p": {"electrons_per_atom": 1.3, "centre_eV": -3.59, "lower_mark_eV": -4.9, "upper_mark_eV": -1.7}, "In 5s": {"electrons_per_atom": 0.6, "centre_eV": -5.45, "lower_mark_eV": -6.5, "upper_mark_eV": -3.6}, "In 5p": {"electrons_per_atom": 0.7, "centre_eV": -3.79, "lower_mark_eV": -6.9, "upper_mark_eV": -2.0}, "O 2p": {"electrons_per_atom": 5.0, "centre_eV": -2.56, "lower_mark_eV": -5.1, "upper_mark_eV": -0.8}}, "shares_within_0.3_eV_of_the_valence_band_top_percent": {"O 2p": 76, "Bi 6s": 17, "Bi 6p": 3, "In 5p": 1, "the rest": 2}, "shares_within_0.3_eV_of_the_conduction_band_bottom_percent": {"Bi 6p": 34, "In 5s": 32, "O 2p": 10, "In 5p": 5, "Bi 6s": 2, "the rest": 17}, "shares_of_the_highest_filled_state_percent": {"O 2p": 75, "Bi 6s": 19, "Bi 6p": 2, "In 5p": 1, "the rest": 2}, "shares_of_the_lowest_empty_state_percent": {"In 5s": 36, "Bi 6p": 35, "O 2p": 5, "In 5p": 5, "Bi 6s": 2, "the rest": 17}}, "structure": {"cell": {"a": 6.039, "b": 8.125, "c": 5.6}, "sites": [["Bi", "4c", 0.0409, 0.25, 0.4882], ["In", "4a", 0, 0, 0], ["O", "4c", 0.4548, 0.25, 0.6327], ["O", "8d", 0.1841, 0.5575, 0.67]], "relaxed_in": "r²SCAN", "starting_structure": "a calculated one from the Materials Project"}, "ground_state": {"method": "r²SCAN", "program": "our DFT code", "energy_above_hull_meV_per_atom": 36, "magnetic_order": "none"}, "notes_on_the_results": {"notes": ["The remaining notes are on the crystal's structure and ground state.", "Another structure of this formula, one from the Materials Project in space group Pna2_1, lies 8 meV per atom below the crystal.", "Without spin–orbit coupling, a wide gap in r²SCAN of an oxide of Bi is typically within about 10% of the measured edge of absorption."]}, "run_times": {"this_property": ["Our DFT code, r²SCAN single point with density of states (20 atoms, 60 k-points, 630-point k-mesh for the density of states): 40 s on 16 vCPUs (Intel Xeon)."]}}